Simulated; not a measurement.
{"material": "amorphous Ge₂₀Sb₂₀Si₁₄Te₄₆", "nominal_atomic_percent": {"Ge": 20.0, "Sb": 20.0, "Si": 14.0, "Te": 46.0}, "how_its_cells_were_made": "A learned potential (a NEP) cooled 6 melts of about 100 atoms (starting temperature 1200 K) at 0.7 K/ps, under 0.3 GPa, and another, PET-MAD, annealed them. VASP, in r²SCAN+rVV10 without spin, then relaxed each glass's atoms and volume at 0 K. The melts were cooled under a load, which was chosen to bring six trial glasses near their measured densities. So fast a quench leaves more disorder than a real glass has, and the composition may really crystallise or unmix.", "cell": "Number 4 of 6. One cell's values scatter about the glass's.", "atoms_in_the_cell": {"Ge": 20, "Sb": 20, "Si": 14, "Te": 46}, "structure": {"method": "A learned potential's quench, last relaxed in r²SCAN+rVV10 by our DFT code.", "cubic_cell_side_angstrom": 14.78, "positions_angstrom": {"Ge": [[1.25, 11.42, 2.45], [10.26, 7.91, 12.8], [3.73, 6.41, 3.86], [13.4, 1.07, 8.24], [12.29, 12.37, 3.3], [2.15, 14.63, 12.15], [7.8, 14.71, 12.7], [3.38, 10.27, 3.2], [11.58, 2.38, 9.46], [8.82, 9.26, 14.39], [1.16, 13.87, 2.86], [13.66, 13.51, 14.23], [11.7, 3.89, 6.96], [1.08, 13.44, 10.29], [3.54, 10.04, 9.47], [14.14, 4.01, 10.16], [7.22, 3.97, 6.87], [10.29, 10.92, 2.55], [10.13, 7.5, 7.02], [6.09, 7.63, 1.12]], "Sb": [[9.03, 0.05, 0.35], [7.14, 11.05, 5.09], [1.84, 7.66, 11.38], [6.76, 0.5, 5.22], [11.09, 6.44, 0.12], [5.0, 9.97, 7.12], [1.08, 3.02, 3.83], [10.02, 0.19, 8.91], [5.23, 12.21, 10.86], [4.23, 2.4, 13.45], [0.6, 0.99, 13.97], [6.32, 0.06, 1.33], [1.88, 5.31, 5.51], [2.36, 5.01, 14.71], [12.93, 6.09, 3.18], [5.23, 14.54, 9.16], [6.4, 12.0, 1.15], [10.75, 11.06, 8.33], [10.52, 5.96, 10.86], [4.65, 7.75, 10.68]], "Si": [[13.38, 0.56, 5.88], [7.99, 7.6, 8.13], [14.42, 10.11, 9.33], [3.88, 8.13, 2.13], [12.24, 9.32, 9.69], [9.24, 2.64, 0.43], [5.84, 7.51, 7.11], [6.15, 5.18, 0.86], [5.2, 11.82, 3.48], [11.88, 3.42, 13.37], [5.63, 0.25, 13.64], [11.66, 7.2, 8.87], [13.66, 13.72, 9.35], [4.1, 13.4, 12.91]], "Te": [[0.81, 2.49, 8.44], [2.71, 9.45, 5.6], [13.55, 5.75, 7.97], [7.21, 13.12, 7.07], [11.42, 13.85, 5.37], [9.38, 3.85, 12.99], [13.92, 11.9, 7.58], [12.22, 9.49, 12.2], [2.72, 13.32, 8.26], [0.05, 4.29, 1.49], [14.16, 10.72, 4.14], [0.16, 7.36, 4.65], [10.27, 11.46, 14.69], [7.99, 4.02, 2.18], [4.13, 4.27, 2.18], [13.46, 14.4, 2.01], [12.61, 8.35, 1.57], [7.9, 1.29, 10.47], [13.08, 2.84, 4.73], [13.24, 5.56, 13.25], [6.22, 6.46, 4.82], [10.88, 9.63, 5.83], [8.21, 9.78, 9.36], [0.12, 11.19, 0.1], [2.5, 0.71, 1.31], [3.52, 1.73, 10.78], [3.73, 11.75, 14.73], [9.04, 2.04, 6.42], [8.64, 12.87, 3.37], [8.0, 5.57, 9.66], [8.42, 8.35, 2.12], [0.71, 11.1, 11.42], [5.82, 4.75, 13.17], [1.82, 4.88, 11.2], [1.3, 8.31, 8.61], [5.08, 2.34, 6.56], [10.41, 5.63, 5.26], [4.37, 5.96, 8.47], [7.78, 12.2, 12.07], [12.61, 1.5, 11.94], [6.32, 8.87, 13.63], [11.7, 2.72, 1.01], [0.96, 14.55, 5.41], [2.13, 7.81, 0.35], [11.61, 13.14, 10.75], [4.11, 13.84, 4.42]]}}, "density": {"method": "The volume that VASP's r²SCAN+rVV10 gave after the learned potential's quench.", "known_error": "It was about 4% under the measured density in 32 chalcogenide glasses and films.", "g_per_cm3": 5.22}, "thermal_conductivity": {"method": "Calculated by the harmonic theory of Allen and Feldman, in r²SCAN+rVV10 without spin, by our plane-wave PAW DFT code. That relaxed the cell's atoms again at its volume, to 0.003 eV/Å, and found its force constants by perturbation theory, at 300 eV and Γ. They were interpolated to 4×4×4 wavevectors, with the long-ranged forces of the Born charges. A mode's diffusivity sums its couplings to the others by the heat flux, and we gave that sum's delta function a Gaussian's standard deviation of 0.33 meV, which is four spacings of the lower half of the modes. The modes have Bose–Einstein statistics, and the structure is frozen at every temperature. Anharmonicity, the long free paths of sound waves, any electrons' heat and a film's interfaces are left out.", "known_error": "It usually reads low, and it failed its check on changes. For about 35 chalcogenide glasses and films at room temperature, it gave a median of about 0.75 of the measured value, and 0.6 to 1.15 for eight in ten. Most bulk selenides read about 0.7, as did Ge₂Sb₂Te₅, the best-measured film, while one laboratory's films and two Te-rich glasses mostly read high. It followed the changes among bulk Ge–Ga–Se glasses, but among like tellurides it did worse than assuming none. Other temperatures are unchecked, and many such glasses soften or crystallise below 600 K.", "at_300_k_w_per_m_k": 0.141, "along_x_y_and_z_at_300_k_w_per_m_k": [0.152, 0.13, 0.14], "by_temperature_w_per_m_k": {"100 K": 0.131, "150 K": 0.137, "200 K": 0.139, "250 K": 0.14, "300 K": 0.141, "400 K": 0.141, "500 K": 0.141, "600 K": 0.142}}, "dielectric_response": {"method": "Perturbation theory in r²SCAN+rVV10 by our DFT code, on one shifted k-point, with the ions' part from the harmonic modes at Γ. One soft mode can dominate that part in a cell.", "known_error": "These weren't checked against measurements, and defect levels in a quenched cell's gap can inflate them. In 99 chalcogenide cells the electronic constant was a median 6% above that of a method in VASP, and the static one 9%. In this cell, the program warned that the k-points may be too few for this response.", "electronic_dielectric_constant": 16.0, "static_dielectric_constant": 26.0, "mean_born_charges_e": {"Ge": 1.55, "Sb": 1.58, "Si": 1.16, "Te": -1.72}}, "run_times": ["r²SCAN+rVV10 relaxation, perturbation theory with a field and Allen–Feldman sums in our DFT code (100 atoms): 1,124 s on 16 vCPUs (AMD EPYC)."]}